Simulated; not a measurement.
{"formula": "Sc6PdSb2", "space_group": "P-62m", "property": "electric field gradients and quadrupole couplings", "method": {"name": "r²SCAN", "program": "our DFT code", "known_error": "In our tests on 74 crystals, none a known magnet or with a U, 83 quadrupole couplings lay typically 10% from the measured ones, but small ones can be far off, and in four salts with nearly degenerate d orbitals Fe's Mössbauer splittings were mostly 1.6 to 3 times too large."}, "notes": ["The gradients are for atoms at rest. Vzz is the tensor's principal value of largest size. A coupling is the size of eQVzz/h, for the isotope's tabulated quadrupole moment Q (Stone, IAEA, INDC(NDS)-0833, 2021). A site's number counts its element's sites in the structure's order.", "Spin–orbit coupling is left out, which can move the gradients at and beside Sb. In our tests it moved some heavy elements' by next to nothing, and Bi's in Bi₂Se₃ by over half.", "The gradient at Pd is what is left of large parts that cancel. In our repeats of gradients over 0.3 × 10²¹ V/m² that passed our other checks, our DFT code's and VASP's sizes differed by over a quarter at 3 of 36 sites of Pd and 12 of 55 of Pt.", "The gradients are those of the magnetic state, whose order, uneven filling of the orbitals or slight distortion can give a site a gradient or an asymmetry that the structure's symmetry forbids. Where it makes a site's atoms differ, the largest is given. An NQR line leaves out the hyperfine field of that order, which would split it.", "The remaining notes are on the crystal's structure and ground state.", "r²SCAN can give a metal moments that are too large, or that the real one lacks, and can choose the wrong order."], "caution": "Some of these results are doubtful; see the notes after them.", "structure": {"cell": {"a": 7.748, "c": 3.915}, "sites": [["Sc", "3f", 0.4023, 0, 0], ["Sc", "3g", 0.7564, 0, 0.5], ["Pd", "1a", 0, 0, 0], ["Sb", "2d", "1/3", "2/3", 0.5]], "relaxed_in": "r²SCAN", "starting_structure": "a calculated one from the Alexandria database"}, "values": {"sites": {"Sc1": {"Vzz_1e21_V_per_m2": -1.8, "asymmetry": 0.5, "isotope": "45Sc", "quadrupole_coupling_size_MHz": 9.55, "highest_NQR_line_MHz": 1.99}, "Sc2": {"Vzz_1e21_V_per_m2": 1.63, "asymmetry": 0.35, "isotope": "45Sc", "quadrupole_coupling_size_MHz": 8.67, "highest_NQR_line_MHz": 1.84}, "Pd": {"Vzz_1e21_V_per_m2": 11.9, "asymmetry": 0.0, "isotope": "105Pd", "quadrupole_coupling_size_MHz": 189, "highest_NQR_line_MHz": 56.8}, "Sb": {"Vzz_1e21_V_per_m2": -1.05, "asymmetry": 0.0, "Vzz_axis": "along c", "isotope": "121Sb", "quadrupole_coupling_size_MHz": 13.8, "highest_NQR_line_MHz": 4.15}}}, "ground_state": {"method": "r²SCAN", "program": "our DFT code", "energy_above_hull_meV_per_atom": 28, "magnetic_order": "ferromagnetic"}, "notes_on_the_results": {"notes": ["By Löwdin's projections, Sb's p orbital along the axis of Vzz holds 1.37 electrons, and the two across it 1.38 each on average. These counts move charge from anions to cations, so they compare only between sites with like neighbours, and to about 0.03 electron. In our tests an imbalance of under 0.2 electron followed the gradient poorly.", "At Sc1, Sc2 and Pd, a coarser mesh of k-points may change the gradient by up to a quarter, or by 0.04 × 10²¹ V/m² where it is small."]}, "run_times": {"this_property": ["Our DFT code, r²SCAN single point with electric field gradients, 2 runs (9 atoms, spin-polarised): 83 s (1,296 k-points) and 95 s (2,541 k-points) on 16 vCPUs (AMD EPYC).", "Our DFT code, r²SCAN single point (9 atoms, 624 k-points, spin-polarised): 2.7 min on 4 vCPUs (AMD EPYC).", "Together these used 58 vCPU-minutes."]}}